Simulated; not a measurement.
{"series": "Guests put into the same voids of amorphous TaC, in which only the guest changes", "guest": "Au", "host": "amorphous TaC", "what": "One extra Au atom, put in turn into each cell's roomiest void and the roomiest that lies 4.5 Å or more from that, and the lowest way that was found out of the place in which it comes to rest. That can be the site of a host atom, which it has pushed away. These are single hops, often uphill or with neighbours moving too, and not a path across the film.", "method": "Plane-wave PAW DFT in our DFT code, in neutral cells at the host's own lattice, with a Gaussian smearing of 0.1 eV and no vibrational terms. r²SCAN relaxed the atoms to about 0.025 eV/Å, and ran climbing-image elastic bands to 0.06, at the one k-point (¼, ¼, ¼) and without the program's default test that a top has only one unstable direction. Its energies are single points with a search for lower electronic states, on a shifted 2×2×2 mesh, with a smooth cutoff centred on 510 eV, and are extrapolated to no smearing. PBEsol and RPBE have the same structures, scaled to the host's volume in that functional, with no relaxation or search of their own, so a very low barrier can come out negative. They start from r²SCAN's state, or for a foreign guest from V to Ni afresh, with a moment on it.", "search": "The learned potential PET-MAD-S 1.6 let the guest fall, up to six times, to any lower state that it found within 2 Å or behind a barrier under 0.3 eV. It then pulled it in up to 16 directions until it rested in a well 2 Å or more away, and relaxed up to six of those paths. r²SCAN ran up to four of the lowest. From r²SCAN's start, another learned potential then made bands to up to 32 points around the guest, and r²SCAN ran up to three of the lowest. Where r²SCAN met a lower start, both searches proposed again from there, for up to six rounds in all. r²SCAN's lowest band from the last start that moves the guest 1.8 Å or more is given, with any that ends in a well preferred. In 1 of the voids a like guest's result pointed to a much lower path or site, so its path, or its whole structure with this guest in its place, was tried too, with more rounds from any lower start. ", "definitions": "The solution energy is the cell's with the guest, less the host's and that of an atom of the guest's element. Where the host relaxed to a lower state once the guest was taken out, that state is the reference (host_settled_by_eV). The barrier is the path's top over its start, and the top over the element is the sum of those two. Any settling of the glass along the path counts in its top and end. An element's reference is its crystal, relaxed in each functional: face-centred cubic Au. A rate is (kT/h) exp(−barrier/kT), with that prefactor assumed, for a guest that is already at the start. It ignores the hop back, and so is no rate of diffusion. Neighbours lie within 0.45 Å of the sum of the two covalent radii. Charges and volumes are Bader's, and are null where the program warned of unstable basins at or beside the guest, and for Be, whose charges proved erratic. Moments are Hirshfeld's, and in a host that is otherwise no magnet a small one on the cell alone may be an artefact. atoms_near lists those within 3.6 Å of the guest, by their x, y and z from it in Å. band is at the one k-point, and gives each image's distance of the guest from its start in Å, and its energy in eV. Of the other bands, an unfinished one was usually stopped as too high, so its top is no saddle, and one to no well ends under 0.05 eV below its top. band's_warnings are the program's own codes. estimated_change_at_a_relaxed_volume_eV comes from the pressures and the bulk modulus, and isn't included in any value.", "lab_check": "This missed its check. It rests on three loose measurements of Cu's activation energy, with a mark of 25% on average. The last probably includes the energy of solution, and our mean top over the element is 58% under it. We found no value that we could use for amorphous Ta–N, Ta–Si–N, Ti–Si–N, W–N or a carbide. In 32 scored cases in metallic glasses the same barrier was on average 53% off, and too low in all. So these single hops' barriers and rates shouldn't be taken for those of long-range diffusion. No solution energy was checked.", "known_errors": "Sites differ, so in nitrides and carbides a case's mean solution energy has a standard error of about 0.24 eV (34% of its typical size), and its mean barrier one of 0.23 eV (18%). In other hosts those are 0.16 eV (26%) and 0.18 eV (16%). A missed path leaves a barrier too high, and a missed site leaves a solution energy too high and usually its barrier too low. A settling of the glass that no run exposed counts as binding, and leaves a solution energy too low. The later rounds of the search lowered the first round's top by over 0.1 eV in 161 of 791 voids. In 5% of hops the motion across the top is chiefly the host's, so the barrier of the guest's own step may differ. In 15 cases, a search twice as hard from another seed moved 90 solution energies by a mean of 0.24 eV (31% of their mean size): 22 down and 14 up by over 0.1 eV, and at worst by 2.0. It moved 88 barriers by a mean of 0.29 eV (22% of their mean size): 22 down and 24 up by over 0.1 eV, and at worst by 2.5. It moved those 15 cases' mean barriers by a mean of 0.16 eV (12% of their mean size). Going from the one k-point to the mesh moved 1309 barriers of voids and vacancies by a mean of 0.05 eV (5% of their mean size), and a 3×3×3 mesh then moved 16 voids' barriers by a mean of 0.02 eV (1% of their mean size). VASP's r²SCAN, on the same structures, differed from 23 barriers by a mean of 0.005 eV (0.5% of their mean size). The test of a top's order left 13 voids' barriers unchanged, 12 of them in metallic glasses. Three more, in trial cells of nitrides, gave no comparison, as the repeat found a lower start. No larger cell was tried.", "the_host": {"cells": "3 periodic cells with no surface, chosen from four or five for a low energy and no strong Bragg peak, though so small a cell can be partly ordered or demixed. Learned potentials quenched them from the melt (NEP89, under 1 GPa, at about 800 K/ps; PET-MAD-S 1.6 at about 400 K/ps). The learned PET-MAD-S 1.6 annealed each briefly and kept whichever of 440 or more local disturbances, swaps of unlike atoms among them, lowered it, and r²SCAN relaxed it to about zero stress. Such a glass can still settle further, and a deposited film can be more porous, less pure or crystalline.", "atoms_in_a_cell": {"C": 56, "Ta": 56}, "in_r²SCAN_without_spin": {"density_g_cm3": 13.17, "one_cell's_rough_bulk_modulus_GPa": 240, "states_at_the_Fermi_level_per_eV_and_atom": 0.29, "mean_Bader_charges_e": {"C": -1.66, "Ta": 1.66}}}, "over_the_voids": {"solution_energy_eV": {"count": 6, "mean": {"PBEsol": 0.26, "RPBE": 0.71}, "r²SCAN's_range": [1.84], "r²SCAN's_standard_error": 0.38, "methods'_agreement_beyond_0.05_eV": {"on_each_member's_sign": {"agree": 5, "disagree": 0, "too_close_to_tell": 1}, "on_each_pair's_order": {"agree": 14, "disagree": 0, "too_close_to_tell": 1}}}, "barrier_eV": {"count": 6, "mean": {"r²SCAN": 1.27, "PBEsol": 1.37, "RPBE": 1.18}, "r²SCAN's_range": [0.49, 2.74], "r²SCAN's_standard_error": 0.33, "methods'_agreement_beyond_0.05_eV": {"on_each_member's_sign": {"agree": 6, "disagree": 0}, "on_each_pair's_order": {"agree": 14, "disagree": 1}}}, "top_over_the_element_eV": {"count": 6, "mean": {"r²SCAN": 1.97, "PBEsol": 1.62, "RPBE": 1.88}, "r²SCAN's_range": [3.91], "methods'_agreement_beyond_0.05_eV": {"on_each_member's_sign": {"agree": 6, "disagree": 0}, "on_each_pair's_order": {"agree": 15, "disagree": 0}}}}, "voids": [{"cell": 1, "doubts": ["Some of these results are doubtful; see the notes after them."], "solution_energy_eV": {"r²SCAN": -0.06, "PBEsol": -0.47, "RPBE": -0.01}, "barrier_eV": {"r²SCAN": 1.07, "PBEsol": 1.41, "RPBE": 1.07}, "top_over_the_element_eV": {"r²SCAN": 1.01, "PBEsol": 0.95, "RPBE": 1.06}, "end_over_start_eV": {"r²SCAN": 0.76, "RPBE": 0.89}, "log10_of_the_hop's_rate_per_s": {"100 °C": {"r²SCAN": -1.6, "PBEsol": -6.2, "RPBE": -1.5, "spread": 4.7}, "400 °C": {"r²SCAN": 5.1, "PBEsol": 2.6, "RPBE": 5.1, "spread": 2.5}}, "host_settled_by_eV": {"r²SCAN": 0.78}, "in_r²SCAN": {"start's_distance_from_the_void_Å": 0.3, "at_the_start": {"neighbours": {"C": {"count": 2, "shortest_Å": 2.29, "mean_Å": 2.39}, "Ta": {"count": 7, "shortest_Å": 2.69, "mean_Å": 2.89}}, "charge_e": -0.78, "volume_Å³": 21.1, "moment_μB": 0.0}, "host_atoms_displaced_over_1_Å_at_the_start": {"C": 2}, "rise_in_the_cell's_pressure_on_insertion_GPa": 0.96, "estimated_change_at_a_relaxed_volume_eV": {"solution_energy": -0.05, "barrier": -0.15}, "at_the_top": {"neighbours": {"Ta": {"count": 8, "shortest_Å": 2.52, "mean_Å": 2.97}}, "charge_e": -0.99, "volume_Å³": 22.5, "moment_μB": 0.0, "atoms_near": "Ta -1.28 -2.17 0.02; Ta 1.06 1.30 2.00; C 2.51 0.59 0.60; C 0.06 2.70 0.21; Ta -1.35 2.06 -1.23; C -2.18 -0.86 -1.54; Ta 1.77 2.01 -1.00; C 0.75 -2.63 1.05; Ta -0.27 -0.27 -2.94; C 0.28 1.71 -2.60; Ta 2.48 -1.37 1.62; Ta -2.49 -0.01 2.18; Ta -0.01 -1.85 2.93"}, "moving_most_across_the_top": "the guest", "at_the_end": {"neighbours": {"C": {"count": 1, "shortest_Å": 2.35, "mean_Å": 2.35}, "Ta": {"count": 7, "shortest_Å": 2.53, "mean_Å": 2.89}}, "charge_e": -0.88, "volume_Å³": 21.9, "moment_μB": 0.0}, "jump_Å": 3.63, "neighbours_left_behind": 8, "other_atoms_that_moved_over_1_Å": ["Ta 1.4"], "band": [[0.0, 0.0], [0.2, 0.15], [0.8, 0.3], [1.0, 0.31], [1.3, 0.27], [1.9, 0.75], [2.5, 1.14], [3.2, 1.06], [3.6, 1.07]], "band's_warnings": ["neb_end_point"], "other_bands'_tops_eV": ["1.14", "3.99 (unfinished)", "8.70 (unfinished)"], "moved_with_spin": false, "rise_in_the_cell's_pressure_from_start_to_top_GPa": 1.55}, "notes_on_the_results": {"doubts": ["The host settled by 0.8 eV around this guest, so its cell is no longer quite the one that other guests met."]}}, {"cell": 1, "doubts": ["Some of these results are doubtful; see the notes after them."], "solution_energy_eV": {"PBEsol": -0.83, "RPBE": -0.48}, "barrier_eV": {"r²SCAN": 0.49, "PBEsol": 0.28, "RPBE": 0.38}, "top_over_the_element_eV": {"PBEsol": -0.54}, "end_over_start_eV": {"r²SCAN": 0.31, "PBEsol": 0.06, "RPBE": 0.21}, "log10_of_the_hop's_rate_per_s": {"100 °C": {"r²SCAN": 6.2, "PBEsol": 9.1, "RPBE": 7.7, "spread": 2.9}, "400 °C": {"r²SCAN": 9.5, "PBEsol": 11.0, "RPBE": 10.3, "spread": 1.5}}, "host_settled_by_eV": {"r²SCAN": 1.93}, "in_r²SCAN": {"start's_distance_from_the_void_Å": 0.4, "at_the_start": {"neighbours": {"Ta": {"count": 8, "shortest_Å": 2.61, "mean_Å": 2.93}}, "charge_e": -0.93, "volume_Å³": 21.7, "moment_μB": 0.0}, "host_atoms_displaced_over_1_Å_at_the_start": {"C": 5, "Ta": 2}, "rise_in_the_cell's_pressure_on_insertion_GPa": 1.03, "estimated_change_at_a_relaxed_volume_eV": {"solution_energy": -0.03, "barrier": -0.02}, "at_the_top": {"neighbours": {"C": {"count": 3, "shortest_Å": 2.19, "mean_Å": 2.25}, "Ta": {"count": 7, "shortest_Å": 2.73, "mean_Å": 3.01}}, "charge_e": -0.41, "volume_Å³": 21.2, "moment_μB": 0.0}, "moving_most_across_the_top": "the guest", "at_the_end": {"neighbours": {"C": {"count": 3, "shortest_Å": 2.18, "mean_Å": 2.25}, "Ta": {"count": 9, "shortest_Å": 2.77, "mean_Å": 3.04}}, "charge_e": -0.41, "volume_Å³": 19.7, "moment_μB": 0.0}, "jump_Å": 2.56, "neighbours_left_behind": 5, "other_atoms_that_moved_over_1_Å": ["C 1.2"], "band": [[0.0, 0.0], [0.1, 0.01], [0.1, 0.3], [0.1, -0.01], [0.5, 0.2], [1.1, 0.4], [1.8, 0.52], [2.5, 0.38], [2.6, 0.4]], "band's_warnings": ["neb_end_point"], "other_bands'_tops_eV": ["0.52", "5.35 (unfinished)", "6.59 (unfinished)"], "moved_with_spin": false, "rise_in_the_cell's_pressure_from_start_to_top_GPa": 0.36}, "notes_on_the_results": {"doubts": ["The host settled by 1.9 eV around this guest, so its cell is no longer quite the one that other guests met."]}}, {"cell": 2, "solution_energy_eV": {"r²SCAN": 1.84, "PBEsol": 1.04, "RPBE": 1.71}, "barrier_eV": {"r²SCAN": 1.49, "PBEsol": 2.0, "RPBE": 1.53}, "top_over_the_element_eV": {"r²SCAN": 3.33, "PBEsol": 3.04, "RPBE": 3.24}, "end_over_start_eV": {"r²SCAN": -0.42, "PBEsol": -0.16, "RPBE": -0.34}, "log10_of_the_hop's_rate_per_s": {"100 °C": {"r²SCAN": -7.2, "PBEsol": -14.2, "RPBE": -7.8, "spread": 7.0}, "400 °C": {"r²SCAN": 2.0, "PBEsol": -1.9, "RPBE": 1.7, "spread": 3.9}}, "in_r²SCAN": {"start's_distance_from_the_void_Å": 0.8, "at_the_start": {"neighbours": {"C": {"count": 3, "shortest_Å": 2.31, "mean_Å": 2.4}, "Ta": {"count": 9, "shortest_Å": 2.61, "mean_Å": 2.88}}, "charge_e": -0.66, "volume_Å³": 18.1, "moment_μB": 0.0}, "host_atoms_displaced_over_1_Å_at_the_start": {"C": 2}, "rise_in_the_cell's_pressure_on_insertion_GPa": 0.66, "estimated_change_at_a_relaxed_volume_eV": {"solution_energy": -0.01, "barrier": -0.14}, "at_the_top": {"neighbours": {"C": {"count": 2, "shortest_Å": 2.07, "mean_Å": 2.21}, "Ta": {"count": 6, "shortest_Å": 2.51, "mean_Å": 2.91}}, "charge_e": -0.26, "volume_Å³": 19.6, "moment_μB": 0.0}, "moving_most_across_the_top": "the guest", "at_the_end": {"neighbours": {"C": {"count": 3, "shortest_Å": 2.17, "mean_Å": 2.27}, "Ta": {"count": 9, "shortest_Å": 2.72, "mean_Å": 2.91}}, "charge_e": -0.54, "volume_Å³": 17.8, "moment_μB": 0.0}, "jump_Å": 3.43, "neighbours_left_behind": 9, "other_atoms_that_moved_over_1_Å": ["C 1.6", "C 1.4"], "band": [[0.0, 0.0], [0.0, 0.1], [0.1, 0.55], [0.2, 0.48], [0.2, 0.51], [0.3, 0.54], [0.6, 0.78], [1.4, 1.55], [2.6, 0.73], [3.2, -0.07], [3.4, -0.52]], "other_bands'_tops_eV": ["1.62", "2.93", "2.51 (unfinished)", "3.02 (unfinished)", "3.17 (unfinished)"], "moved_with_spin": false, "rise_in_the_cell's_pressure_from_start_to_top_GPa": 2.26}}, {"cell": 2, "doubts": ["Some of these results are doubtful; see the notes after them."], "solution_energy_eV": {"r²SCAN": 1.42, "PBEsol": 0.88, "RPBE": 1.37}, "barrier_eV": {"r²SCAN": 0.58, "PBEsol": 0.72, "RPBE": 0.53}, "top_over_the_element_eV": {"r²SCAN": 2.01, "PBEsol": 1.6, "RPBE": 1.89}, "end_over_start_eV": {"r²SCAN": -0.23, "PBEsol": -0.16, "RPBE": -0.26}, "log10_of_the_hop's_rate_per_s": {"100 °C": {"r²SCAN": 5.0, "PBEsol": 3.2, "RPBE": 5.8, "spread": 2.6}, "400 °C": {"r²SCAN": 8.8, "PBEsol": 7.7, "RPBE": 9.2, "spread": 1.5}}, "in_r²SCAN": {"start's_distance_from_the_void_Å": 2.6, "at_the_start": {"neighbours": {"C": {"count": 3, "shortest_Å": 2.17, "mean_Å": 2.27}, "Ta": {"count": 9, "shortest_Å": 2.73, "mean_Å": 2.91}}, "charge_e": -0.54, "volume_Å³": 17.8, "moment_μB": 0.0, "atoms_near": "C -1.02 0.95 -1.66; C -1.96 -1.22 -0.21; C 0.58 1.98 1.07; C 2.42 -0.96 0.26; Ta 2.27 1.49 -0.19; Ta -1.32 -1.75 1.66; Ta -1.20 -1.09 -2.29; Ta 1.54 -0.87 2.20; Ta -1.00 2.68 -0.44; Ta -0.74 1.22 2.52; Ta 1.17 -2.69 -0.39; Ta -2.97 0.59 -0.52; Ta 0.79 1.14 -2.99; C 0.57 -2.72 1.79; C 0.53 -2.29 -2.39; C -2.40 2.00 1.25"}, "host_atoms_displaced_over_1_Å_at_the_start": {}, "rise_in_the_cell's_pressure_on_insertion_GPa": 2.06, "estimated_change_at_a_relaxed_volume_eV": {"solution_energy": -0.07, "barrier": -0.09}, "at_the_top": {"neighbours": {"C": {"count": 3, "shortest_Å": 2.13, "mean_Å": 2.36}, "Ta": {"count": 9, "shortest_Å": 2.74, "mean_Å": 2.97}}, "charge_e": -0.54, "volume_Å³": 19.4, "moment_μB": 0.0, "atoms_near": "C -0.73 1.18 -1.62; C -2.18 -0.27 0.94; C 0.87 2.13 1.09; C 2.62 -0.75 0.18; Ta -1.04 -1.53 2.02; Ta 1.38 -2.43 -0.35; Ta -0.96 -0.67 -2.59; Ta 1.81 -0.51 2.16; Ta 2.51 1.62 -0.11; Ta -0.65 2.89 -0.39; Ta -2.81 0.91 -0.55; Ta -0.51 1.50 2.57; C 0.78 -1.93 -2.36; C 0.90 -2.49 1.89; Ta 1.09 1.46 -2.92; C -2.08 2.44 1.33"}, "moving_most_across_the_top": "C, 2.4 Å from the guest", "at_the_end": {"neighbours": {"C": {"count": 1, "shortest_Å": 2.29, "mean_Å": 2.29}, "Ta": {"count": 8, "shortest_Å": 2.65, "mean_Å": 2.95}}, "charge_e": -0.65, "volume_Å³": 21.0, "moment_μB": 0.0}, "jump_Å": 2.79, "neighbours_left_behind": 8, "other_atoms_that_moved_over_1_Å": ["C 2.0", "C 2.0", "C 1.2", "Ta 1.0"], "band": [[0.0, 0.0], [0.1, 0.06], [0.2, 0.51], [0.4], [0.4, 0.64], [0.4, 0.75], [0.5, 0.41], [1.1, -0.06], [1.5, -0.09], [2.2, 0.06], [2.8, -0.07]], "band's_warnings": ["neb_end_point"], "other_bands'_tops_eV": ["2.08", "2.08", "3.52 (unfinished)", "3.55 (unfinished)"], "moved_with_spin": false, "rise_in_the_cell's_pressure_from_start_to_top_GPa": 0.98}, "notes_on_the_results": {"doubts": ["The motion across the top is chiefly that of other atoms, so the barrier of the hopping atom's own step may differ."]}}, {"cell": 3, "doubts": ["Some of these results are doubtful; see the notes after them."], "solution_energy_eV": {"r²SCAN": 0.44, "PBEsol": 0.06, "RPBE": 0.48}, "end_over_start_eV": {"PBEsol": 0.75, "RPBE": 0.7}, "log10_of_the_hop's_rate_per_s": {"100 °C": {"r²SCAN": -3.9, "PBEsol": -5.4, "RPBE": -2.6, "spread": 2.8}, "400 °C": {"r²SCAN": 3.9, "PBEsol": 3.0, "RPBE": 4.6, "spread": 1.6}}, "host_settled_by_eV": {"r²SCAN": 1.95}, "in_r²SCAN": {"start's_distance_from_the_void_Å": 0.8, "at_the_start": {"neighbours": {"C": {"count": 2, "shortest_Å": 2.29, "mean_Å": 2.32}, "Ta": {"count": 7, "shortest_Å": 2.85, "mean_Å": 3.12}}, "charge_e": -0.26, "volume_Å³": 20.7, "moment_μB": 0.0}, "host_atoms_displaced_over_1_Å_at_the_start": {"C": 5, "Ta": 3}, "rise_in_the_cell's_pressure_on_insertion_GPa": 0.48, "estimated_change_at_a_relaxed_volume_eV": {"solution_energy": -0.03, "barrier": -0.13}, "at_the_top": {"neighbours": {"Ta": {"count": 4, "shortest_Å": 2.78, "mean_Å": 2.87}}, "charge_e": -0.64, "volume_Å³": 25.6, "moment_μB": 0.0, "atoms_near": "C 2.53 1.03 0.22; Ta -0.67 1.19 -2.42; Ta -1.62 -2.22 0.54; Ta 2.33 -0.20 -1.60; C -2.95 -0.65 0.33; Ta 1.31 -2.55 1.08; C 0.83 -0.13 -3.01; C -1.69 2.58 0.96; C 1.70 -1.09 2.60; C -0.40 1.00 3.14; C -3.33 0.62 0.74; C 0.42 -3.36 -0.77; C 2.92 -1.94 -0.15; Ta -0.60 3.47 -0.58; Ta 2.10 2.63 -1.17"}, "moving_most_across_the_top": "Ta, 2.8 Å from the guest", "at_the_end": {"neighbours": {"C": {"count": 2, "shortest_Å": 2.19, "mean_Å": 2.23}, "Ta": {"count": 6, "shortest_Å": 2.74, "mean_Å": 2.95}}, "charge_e": -0.49, "volume_Å³": 24.5, "moment_μB": 0.0}, "jump_Å": 2.87, "neighbours_left_behind": 6, "other_atoms_that_moved_over_1_Å": ["Ta 2.8", "C 1.2"], "band": [[0.0, 0.0], [0.2, 0.16], [0.4, 0.28], [0.4, 0.58], [0.5, 1.11], [0.6, 1.29], [0.8, 0.61], [1.3, 0.34], [1.9, 0.41], [2.4, 0.94], [2.9, 1.11]], "band's_warnings": ["neb_end_point"], "other_bands'_tops_eV": ["3.92", "0.69 (to no well)", "0.76 (to no well)"], "moved_with_spin": false, "rise_in_the_cell's_pressure_from_start_to_top_GPa": 1.36}, "notes_on_the_results": {"doubts": ["The host settled by 1.9 eV around this guest, so its cell is no longer quite the one that other guests met."]}}, {"cell": 3, "took_the_site_of_a_host_atom": "C", "solution_energy_eV": {"r²SCAN": 1.16, "PBEsol": 0.85, "RPBE": 1.2}, "barrier_eV": {"r²SCAN": 2.74, "PBEsol": 2.43, "RPBE": 2.4}, "top_over_the_element_eV": {"r²SCAN": 3.91, "PBEsol": 3.28, "RPBE": 3.59}, "end_over_start_eV": {"r²SCAN": 2.0, "PBEsol": 1.78, "RPBE": 1.75}, "log10_of_the_hop's_rate_per_s": {"100 °C": {"r²SCAN": -24.2, "PBEsol": -19.9, "RPBE": -19.5, "spread": 4.7}, "400 °C": {"r²SCAN": -7.4, "PBEsol": -5.0, "RPBE": -4.8, "spread": 2.6}}, "in_r²SCAN": {"start's_distance_from_the_void_Å": 1.2, "at_the_start": {"neighbours": {"C": {"count": 1, "shortest_Å": 2.27, "mean_Å": 2.27}, "Ta": {"count": 8, "shortest_Å": 2.67, "mean_Å": 3.03}}, "charge_e": -0.75, "volume_Å³": 21.3, "moment_μB": 0.0}, "host_atoms_displaced_over_1_Å_at_the_start": {"C": 3}, "rise_in_the_cell's_pressure_on_insertion_GPa": 2.1, "estimated_change_at_a_relaxed_volume_eV": {"solution_energy": -0.09, "barrier": -0.16}, "at_the_top": {"neighbours": {"C": {"count": 1, "shortest_Å": 2.49, "mean_Å": 2.49}, "Ta": {"count": 6, "shortest_Å": 2.58, "mean_Å": 2.92}}, "charge_e": -0.95, "volume_Å³": 23.9, "moment_μB": 0.0}, "moving_most_across_the_top": "the guest", "at_the_end": {"neighbours": {"Ta": {"count": 6, "shortest_Å": 2.62, "mean_Å": 2.82}}, "charge_e": -1.06, "volume_Å³": 23.0, "moment_μB": 0.0}, "jump_Å": 3.54, "neighbours_left_behind": 8, "other_atoms_that_moved_over_1_Å": ["C 2.4", "C 2.2"], "band": [[0.0, 0.0], [0.0, 1.42], [0.0, 1.69], [0.0, 1.54], [0.2, 2.67], [0.5, 2.46], [0.7, 2.14], [1.2, 2.14], [2.6, 2.71], [3.4, 2.15], [3.5, 2.03]], "other_bands'_tops_eV": ["4.24 (unfinished)"], "moved_with_spin": false, "rise_in_the_cell's_pressure_from_start_to_top_GPa": 1.53}}], "run_times": ["a search for paths on the learned potential PET-MAD-S 1.6 (113 atoms): 4,645 s on 16 vCPUs (Intel Xeon).", "r²SCAN relaxations and elastic bands in our DFT code, for a guest in a void, 10 runs (113 atoms): 664 to 2,840 s each on 16 vCPUs (AMD EPYC 9755, Intel Xeon, Intel Xeon 6975P-C).", "searches for saddles and their ends with a learned potential, and not DFT, 9 runs (113 atoms): 23 to 135 s each on one shared H100.", "r²SCAN relaxations and elastic bands in our DFT code, for a guest in a void, 10 runs (113 atoms): 37 to 114 s each on one H100.", "searches for lower electronic states, and single points in r²SCAN, PBEsol and RPBE, in our DFT code, 10 runs (112 to 113 atoms): 33 to 130 s each on one H100.", "a search for paths on the learned potential PET-MAD-S 1.6, 4 runs (113 atoms): 1,957 to 2,705 s each on 4 vCPUs (AMD EPYC).", "r²SCAN relaxation of an element's crystal in our DFT code (1 atoms): 7 s on 8 vCPUs (AMD EPYC).", "PBEsol relaxation of an element's crystal in our DFT code (1 atoms): 7 s on 8 vCPUs (AMD EPYC).", "RPBE relaxation of an element's crystal in our DFT code (1 atoms): 7 s on 8 vCPUs (AMD EPYC).", "searches for lower electronic states, and single points in r²SCAN, PBEsol and RPBE, in our DFT code, 2 runs (112 atoms): 33 to 38 s each on one H200."]}